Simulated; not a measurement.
{"formula": "Ge3Si13", "space_group": "P1", "property": "self-trapping of a carrier as a small polaron", "of": {"carrier": "electron"}, "method": {"name": "r²SCAN supercell at one k-point, searched from several distortions in PBEsol, with the carrier's self-interaction avoided by taking its energy from an orbital of the distorted, neutral cell and its forces from a run with a twentieth of it", "program": "VASP 6.6.1, with our DFT code for the permittivities", "known_error": "In 34 cases in oxides and halides, of which only three were free holes, it agreed with measurement on whether a carrier traps itself."}, "notes": ["A starting distortion around a single atom was calculated for Si, and for no other element.", "Only a few of the crystal's bonds and sites were distorted, so a trap elsewhere isn't ruled out."], "structure": {"cell": {"a": 6.714, "b": 10.254, "c": 10.255, "alpha": 81.78, "beta": 70.9, "gamma": 83.74}, "sites": [["Ge", "1a", 0, 0, 0], ["Ge", "1a", 0.0008, 0.3736, 0.8759], ["Ge", "1a", 0.3724, 0.6059, 0.046], ["Ge", "1a", 0.5001, 0.8155, 0.062], ["Ge", "1a", 0.8728, 0.6735, 0.3581], ["Ge", "1a", 0.8739, 0.5506, 0.7305], ["Si", "1a", 0.0004, 0.2499, 0.2506], ["Si", "1a", -0.0003, 0.8787, 0.3754], ["Si", "1a", 0.0002, 0.755, 0.7478], ["Si", "1a", 0.0025, 0.498, 0.4966], ["Si", "1a", 0.3723, 0.8614, 0.2995], ["Si", "1a", 0.3725, 0.7369, 0.6708], ["Si", "1a", 0.3736, 0.1109, 0.5464], ["Si", "1a", 0.3746, 0.2329, 0.1717], ["Si", "1a", 0.3747, 0.4839, 0.4215], ["Si", "1a", 0.378, 0.9884, 0.9176], ["Si", "1a", 0.3794, 0.3597, 0.7941], ["Si", "1a", 0.4931, 0.6882, 0.4384], ["Si", "1a", 0.4962, 0.5636, 0.8082], ["Si", "1a", 0.499, 0.0631, 0.3134], ["Si", "1a", 0.5004, 0.1896, 0.9363], ["Si", "1a", 0.5008, 0.3127, 0.5613], ["Si", "1a", 0.5001, 0.4338, 0.1894], ["Si", "1a", 0.5002, 0.9393, 0.6854], ["Si", "1a", 0.8718, 0.1713, 0.857], ["Si", "1a", 0.8725, 0.0487, 0.2369], ["Si", "1a", 0.8722, 0.4203, 0.1126], ["Si", "1a", 0.8748, 0.2968, 0.4835], ["Si", "1a", 0.8739, 0.9249, 0.6084], ["Si", "1a", 0.8776, 0.7947, 0.982], ["Si", "1a", 0.9948, 0.6234, 0.1228], ["Si", "1a", 0.9994, 0.1264, 0.6239]], "relaxed_in": "r²SCAN", "starting_structure": "a calculated one from the Open Quantum Materials Database"}, "values": {"trapping_energy_eV": 0.0}, "ground_state": {"method": "r²SCAN", "program": "our DFT code", "energy_above_hull_meV_per_atom": 5, "magnetic_order": "none"}, "notes_on_the_results": {"notes": ["The supercell has 64 atoms, and its images lie 10.3 Å apart. In that cell, at one mean-value k-point, away from Γ, VASP relaxed two starting distortions with PBEsol, in which none bound the electron, and then the likeliest of them with r²SCAN. In r²SCAN, at that k-point, the undistorted cell's lowest empty orbital is 68% on Si and 32% on Ge, counting only what lies within spheres about the atoms, which would miss much of it if it is s-like.", "No self-trapped electron was found. From the likeliest starting structure it spread too far to count as localised in both functionals, even when the forces that it exerts on the atoms were artificially increased. So the trapping energy is given as 0. A large polaron, wider than the cell, isn't ruled out.", "The remaining notes are on the crystal's structure and ground state.", "At its size, the gap in r²SCAN is typically 20 to 40% too narrow, by our tests, and can be under half the real one."]}, "run_times": {"this_property": ["Our DFT code, r²SCAN single point (32 atoms, 18 k-points): 2.0 min on 4 vCPUs (AMD EPYC 7R43).", "Our DFT code, r²SCAN DFPT Γ-point phonons, permittivity and Born charges with their ground state (32 atoms, 40 k-points, 105-point k-mesh for the density and further k-points of its own for the field's response): 8.2 min on 16 vCPUs (AMD EPYC)."]}}